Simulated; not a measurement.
{"formula": "Ba2MgAu2", "space_group": "Ibam", "property": "relaxed structure and formation energy", "method": {"name": "r²SCAN", "program": "dft", "known_error": "On alloys and other crystals with few anions or none in our tests, it missed measured formation enthalpies by 0.05 eV per atom and volumes by 1.5% on average. Its competing phases and elements may have used any of our builds. Put on one zero, their energies agreed within 0.13 meV per atom in nine of ten, but about one magnetic run in fifty ended in another state."}, "notes": ["A learned potential took the relaxation's first steps, and DFT finished it. No distortion of lower symmetry was looked for, except any that an order of spins or orbitals brings, so the crystal may be unstable against one.", "The values with spin–orbit coupling rest on a further run, with no atom moved. All the others leave it out.", "The hull is built from a list of measured and predicted phases of these elements, in the same method. Most of those were relaxed by a learned potential and then loosely by DFT, which in a few left the potential's cell as it was.", "In our tests the cohesive energies of 22 transition metals missed by 0.4 eV per atom on average, and a compound carries its elements' errors in proportion.", "The states at the Fermi level are averaged over about 0.1 eV.", "The formation energy is relative to bcc Ba, hcp Mg and fcc Au.", "Our list of phases has no other structure of this formula, so none was compared."], "values": {"formation_energy_eV_per_atom": -0.636, "energy_above_hull_meV_per_atom": 30, "cohesive_energy_eV_per_atom": 3.16, "band_gap_eV": 0.0, "states_at_fermi_level_per_eV_per_atom": 0.51, "unenhanced_sommerfeld_coefficient_mJ_per_K2_per_mol_of_atoms": 1.19, "density_g_per_cm3": 6.87, "volume_Å3_per_atom": 33.5, "magnetic_order": "none", "formation_energy_with_spin_orbit_eV_per_atom": -0.643, "band_gap_with_spin_orbit_eV": 0.0, "states_at_fermi_level_with_spin_orbit_per_eV_per_atom": 0.42, "dimensions_of_bonding": 3, "is_polar": false, "nearest_neighbours_Å": {"Mg–Au": 2.79, "Ba–Au": 3.23}, "neighbours": {"Ba": "5 Au at 3.23 to 3.49 Å, 2 Mg at 3.77 Å and 2 Ba at 4.11 Å", "Mg": "4 Au at 2.79 Å and 2 Mg at 3.28 Å", "Au": "2 Mg at 2.79 Å (72° apart) and 5 Ba at 3.23 to 3.49 Å"}, "lowest_mixture_of_other_formulas": [{"formula": "BaAu", "space_group": "Pnma", "share_of_atoms": 0.6, "formation_energy_eV_per_atom": -0.789, "structure_is_from": "the Materials Project"}, {"formula": "BaMg2Au", "space_group": "Cmcm", "share_of_atoms": 0.4, "formation_energy_eV_per_atom": -0.483, "structure_is_from": "OQMD"}], "energy_above_that_mixture_meV_per_atom": 30}, "structure": {"cell": {"a": 8.153, "b": 12.539, "c": 6.553}, "sites": [["Ba", "8j", 0.1518, 0.3512, 0], ["Mg", "4a", 0, 0, 0.25], ["Au", "8j", 0.2307, 0.099, 0]], "relaxed_in": "r²SCAN", "before_relaxation": {"source": "a calculated one from the Alexandria database", "space_group": "Ibam", "cell": {"a": 8.097, "b": 12.825, "c": 6.633}, "sites": [["Ba", "8j", 0.1559, 0.3529, 0], ["Mg", "4a", 0, 0, 0.25], ["Au", "8j", 0.2299, 0.101, 0]]}}, "notes_on_the_results": {"notes": ["The relaxed crystal is itself among the listed phases, one from Alexandria.", "No lower state came from starting with parallel spins."]}, "run_times": {"relaxation_and_ground_state": ["The learned potential PET-MAD, first guess at the structure, which DFT may not use (10 atoms): 13 s on 4 vCPUs (AMD EPYC).", "r²SCAN single point, 5 runs (10 atoms): from 12 s (120 k-points, light settings) to 22 s (120 k-points, spin-polarised, light settings) on 4 vCPUs (AMD EPYC), summing to 79 s.", "r²SCAN relaxation (10 atoms, 135 k-points, 5 steps): 7 s on 16 vCPUs (AMD EPYC).", "r²SCAN single point with band energies (10 atoms, 144 k-points, bands at 115 k-points): 12 s on 16 vCPUs (AMD EPYC).", "r²SCAN single point with density of states (10 atoms, 75 k-points, 600-point k-mesh for the density of states): 12 s on 16 vCPUs (AMD EPYC).", "r²SCAN+SOC single point with density of states (10 atoms, 75 k-points, 600-point k-mesh for the density of states): 34 s on 16 vCPUs (AMD EPYC).", "Together these used 23 vCPU-minutes."]}}